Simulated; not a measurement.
{"formula": "Cs3F5", "space_group": "Fdd2", "property": "band gap", "method": {"name": "HSE06, without phonons or spin–orbit coupling", "program": "dft", "known_error": "We have no test on such magnets, and in our tests on 44 magnetic insulators of 3d metals HSE06 missed the measured gap by 0.7 eV on average."}, "notes": ["Whether the gap is direct is judged in the zone of the magnetic cell, which is twice as large as the crystal's primitive cell and folds its bands.", "The remaining notes are on the crystal's structure and ground state.", "r²SCAN can choose the wrong magnetic order, or give one to a crystal that really has none."], "caution": "The crystal's structure or ground state is in some doubt; see the notes after the results.", "structure": {"cell": {"a": 5.464, "b": 17.643, "c": 15.182}, "sites": [["Cs", "8a", 0, 0, 0], ["Cs", "16b", 0.03, 0.1639, 0.5203], ["F", "8a", 0, 0, 0.4254], ["F", "16b", 0.0575, 0.1383, 0.1151], ["F", "16b", 0.0427, 0.1888, 0.9108]], "relaxed_in": "r²SCAN", "starting_structure": "a calculated one from the Alexandria database"}, "values": {"band_gap_eV": 2.52, "gap_type": "direct", "least_direct_gap_eV": 2.52, "sizes_of_the_largest_moments_within_atomic_spheres_μB": {"F": 0.5}}, "ground_state": {"method": "r²SCAN", "program": "dft", "energy_above_hull_meV_per_atom": 48, "band_gap_eV": 1.09, "magnetic_order": "antiferromagnetic", "kind_of_order_is_decided_in_this_method": false}, "notes_on_the_results": {"notes": ["The remaining notes are on the crystal's structure and ground state.", "The magnetic order is undecided, since the lowest states are too close to rank with confidence.", "The gap depends on the order: in r²SCAN and on the same k-points, another state, with a net moment of 2.0 μB per formula unit, has a gap that is 0.17 eV narrower."]}, "run_times": {"this_property": ["HSE06 single point with band energies (32 atoms, 12 k-points, bands at 4 k-points, spin-polarised): 66 s on 32 vCPUs (Intel Xeon)."]}}